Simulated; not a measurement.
{"film": "W", "face": "W(110)", "precursor": "WF6", "co_reactants": ["HI", "H2"], "about": "A calculated cycle of thermal atomic layer deposition (ALD), in growth on one face of the film itself, so it says nothing of nucleation on another material. Its values are calculated, and use a measurement only where they say so. The precursor and the process may never have been tried, and volatility wasn't calculated. * marks an adsorbed species, (g) a gas and (s) a solid. Formulas show which atoms are joined, and no multiple bonds.", "caveat": "In rev-vdW-DF2's tests of this slab with Cl, CO and an adatom, a finer k-mesh than the energies' moved an energy of adsorption by up to 0.04 eV (2.1%), a wider cell (where the site was the same) by 0.010 eV (0.5%), and more held layers by 0.02 eV (0.8%), where the percentages are of those energies' mean size.", "series": ["Thermal ALD on W(110) with HI and then H2, in which the metal's precursor changes", "Thermal ALD on W(110) from WF6, in which the co-reactant changes", "Thermal ALD from WF6 and HI and then H2, in which the film or its face changes"], "conditions": "WF6 at 10 Pa for 2 s, then HI at 100 Pa for 10 s, then H2 at 100 Pa for 10 s, each followed by 5 s in vacuum.", "method": {"slab": "The slab was cut from the crystal at rev-vdW-DF2's lattice (a = 3.172 Å), and is 6.7 Å thick, with its lowest 50% of atoms held.", "dft": "Plane-wave PAW DFT in our DFT code. Each adsorbed fragment and each step was calculated alone on a slab about 11 to 14 Å wide. Learned potentials proposed poses and paths, and rev-vdW-DF2 gave the structures and the adsorbates' harmonic vibrations. r²SCAN+rVV10, optB88-vdW and RPBE are single points on those. optB88-vdW is close kin to rev-vdW-DF2, so their agreement shows little. RPBE has no dispersion, and can leave a molecule unbound on those structures, which acts as a false barrier to its landing, so its kinetics means little for bulky precursors.", "network": "The steps were listed by rule: the loss of each ligand, the scissions of small fragments, chosen transfers of H and of ligands, and the ways to volatile products. A step outside that list may be faster. A metal complex or silane that any of our cycles doses is taken only in the pose in which it lands, even where a step makes it on the face. Some have a form that is lower by 0.2 to about 2 eV, so such a step can be far too slow.", "rates": "Harmonic transition-state theory, on the adsorbates' own modes less a saddle's lowest, with those under 50 cm⁻¹ raised to that, and ideal gases with their full entropy. There's no tunnelling, and equivalent paths count once. Diffusion and a molecule's landing in its adsorbed state are assumed to have no barrier. An atom joins or leaves a solid, with no barrier, as a bare adatom. On a flat face a lone one usually lies well above the solid, so the last ligand may leave more easily at a real step or island. A metal atom can also do so with one of the face's O, as at a kink, and in a further run with one halogen. Either can give etching, which may or may not be real. Where DFT's layers of a compound film's own elements, or of Al or Zn, gather into islands, atoms also pass straight between those and the solids, which can speed etching as well as growth, though a step's values are a lone adatom's. Other atoms first have to leave theirs.", "simulation": "Our own mean-field rate equations, with 15 sites a nm² and nothing fitted to measurements, ran from the clean face for up to 100 cycles. Residues can go on building up for thousands, so even a growth that isn't marked as still changing may later fall, or stop. By-products never return, one with a metal, Si or B but no C or H leaves no faster than its vapour pressure in that functional allows (where it isn't also a reactant, and the calculated solids and 100 Pa of O2 can make it up; RPBE's is often many powers of ten above the others', and can give false etching), and the face keeps its structure. In a cycle, residues stay on top and block the face, and a solid that their chemical potentials favour is only noted. The precursor was also run by itself, on the steps that all its cycles on this face share, and once more with its metal's carbides, nitrides, oxides and phosphides free to grow and one atomic layer of the film within reach. Any carbon of its own can also become graphite, with no barrier, in a third such run, and in no other. In those three its own O, and its N except on a nitride, are crowded as its other fragments are. No other solid has a surface of its own, so the model can miss the growth of an oxide that ends a real window. The cycles ended sooner only where they repeated exactly, or were very slow to integrate. Any others are marked as still changing if their deposit varied by over 5% plus 0.005 atoms a nm² in the last 30, unless they swing. A swing's mean can depend on the time steps. Bare foreign adatoms that are under 1e-20 a site name no solid, unless the face also holds islands of them, or bare carbon chains. A gas whose solids weren't calculated is assumed to have another halide's vapour pressure: WI3 takes WCl3's and WI4 takes WCl4's. In rev-vdW-DF2 at 300 °C, 37 pairs of one metal's like chlorides, bromides and iodides, of which at least one was under 100 Pa, differed by a mean 0.8 powers of ten (6% of the free energy of vaporisation), and Mo's and Rh's fluorides by up to 4.", "crowding": "A fragment's binding weakens as in DFT's layers of it, or of one with the same two or more atoms other than H, and steeply beyond the densest, which a small cell can make too sharp for a large ligand. Any other, and NH3, is raised by the layer's spreading pressure times its van der Waals footprint, and if it's volatile by at most its binding. Any attraction in DFT's layers is left out, unless single atoms gather into islands. A gas with a calculated vapour pressure counts as volatile above 1e-4 Pa, a sharp switch that can itself start or stop the growth. Only this cycle's own layers lend their curves, so another cycle on this face may crowd the same fragment differently. A molecule that may lie on top of the layer takes almost no room, so one that evaporates slowly can pile up past a layer. A metal complex's saddle is raised as its reactants are, and any other by the mean of its two sides. There are no hydrogen bonds between unlike species, so NH3 and H2O are hindered too much. In 5678 of our rev-vdW-DF2 calculations of a fragment or a saddle in a layer of another, made after this rule was chosen, the mean rise was 0.52 eV, and 0.80 eV by this rule, whose mean error was 0.50 eV (77% of the rises' mean size). 40% of those layers were of O, CO, Cl or F, and 75% on pure metals. A full layer can jam, since a step's products need their whole size in it, which can give a false lack of growth. Growth can be very sensitive to those sizes: making one residue 7% smaller cut one cycle's a hundredfold, and giving fragments that differ only in H their own sizes, in place of one, moved some onsets by over 200 K, in several functionals alike. The model also assumes that H crowds only H, that bare metal atoms crowd only each other, that a co-reactant's own O, N, halogen, Si, B, Al or Zn species crowd only each other (but for O beside a halide or oxide precursor), and that all the rest crowd each other. In DFT's layers those groups do crowd each other. The assumption stands in for a real layer's defects and for reactions on top of it, so the groups' amounts can add up to more than a real face holds. One further run has a single group."}, "checks_against_measurements": ["This model missed our pass mark against published processes (70% of each outcome right, and temperatures within 50 K, better than guessing their median and 75% in order). So did an earlier version, whose cases guided its changes. It ran at its own doses, on flat faces, and is fitted to no case, but wasn't built blind to any. Growth counted, self-limited or not, at any temperature that the paper tried, unless one foreign solid stayed favoured. The figures are rev-vdW-DF2's. Its new cases are too few for a pass. Of 6 processes that grew the metal, it grew it in 3, but all of those are just old cases with one more dose. In 6 that grew an oxide or a nitride, it grew no metal, but nothing else either. For 7 precursors, its temperatures of decomposition were a mean 219 K from the published ones (42% of the absolute temperature; +162 K with its sign), or 120 K (23%; +40 K) if their carbon can become graphite, against 85 K for guessing their median. Many of the published ones are only upper bounds, and one is disputed. On the old cases, which are no test of the changes, it grew the metal in 19 of the 24 that did (RPBE in 4, and rev-vdW-DF2 in 2 if every adsorbate crowds every other), and wrongly in 3 of the 11 that didn't. It was off by 78 K (16%; +58 K) in 18 lowest reported temperatures of growth, against 47 K for guessing, and by 267 K (50%; +255 K) in 8 of decomposition, or 126 K (24%; +37 K) with graphite, against 86 K. Temperatures outside 50 to 650 °C count as those ends, and without graphite 9 of the 15 precursors didn't decompose below 650 °C. Most of the processes that grew the metal burn the ligands of Ru, Rh or Ir, and none confirms the model's growth from a chloride, or of a silicide or an aluminide.", "The model also missed our pass mark on published processes for Co, Cu, Ni, Pt, W and four nitrides, with no silicide or aluminide among them. They were listed beforehand, but the model was then changed after runs on closely related cycles, and a few weren't calculated. In rev-vdW-DF2 it grew the metal in 13 of 15 that did (7 if every adsorbate crowds every other, and 4 in RPBE), though two of those were only a Cu precursor's own decomposition. The count stayed at 13 until more of nitrogen's steps were added, which made it 14, but that came after these results had been seen, so the gain is no test. It grew the metal in just 2 of 12 more that had been set aside as poorer tests. It grew a conducting nitride in 2 of 10 that did, and only from 450 °C. Of 28 that gave an oxide, another nitride or nothing, it wrongly grew the conductor in 11 (4 with that crowding), and nothing in 14. With O₂ or O₃ as the only co-reactant, all 12 processes of Co, Cu, Ni and W really gave oxides, but it gave the metal in 7. It was off by a mean 122 K (23% of the absolute temperature; +89 K with its sign) in 11 lowest reported temperatures of growth, most of all on the nitrides, against 79 K for guessing their median. In 11 temperatures of decomposition, many only bounds and none on Cu or Ni, it was off by 264 K (51%; +264 K), or 135 K (26%; +84 K) with graphite, against 66 K. Those figures count as 650 °C the 2 that didn't grow below that, and the 7 that didn't decompose (1 with graphite).", "Against the tabulated enthalpies of 26 whole reactions of 12 precursors (halides, carbonyls and RuO₄), for each molecule of precursor, the mean absolute error was 1.57 eV (47% of the mean size) in rev-vdW-DF2, 1.59 (47%) in r²SCAN+rVV10, 1.94 (57%) in optB88-vdW and 1.76 (52%) in RPBE. Every one was too far uphill in every method, so the methods' spread doesn't show this error. VASP repeated three of them in all but RPBE, and was a further 0.05 to 0.36 eV uphill (2% to 13% of the error). In rev-vdW-DF2, 93 differences between them of over 0.3 eV (5.1 on average) were 15% off, and 95% had the right sign. So rev-vdW-DF2 missed our pass mark (0.5 eV and 15%). For 3 that burn two precursors' ligands, the mean absolute error was 5.53 eV (8.9% of the mean size) in rev-vdW-DF2, 4.46 (7.1%) in r²SCAN+rVV10, 5.67 (9.1%) in optB88-vdW and 4.88 (7.8%) in RPBE. So rev-vdW-DF2 missed our pass mark (the same).", "Against 15 barriers of small molecules on Ru, Rh, Ir and NiAl, derived from measurements (three are those of functionals that match molecular beams, one of them RPBE), the mean absolute error was 0.41 eV (46% of the mean size) in rev-vdW-DF2, 0.50 (55%) in r²SCAN+rVV10, 0.35 (39%) in optB88-vdW and 0.16 (18%) in RPBE. On average rev-vdW-DF2 put the 7 from the gas 0.56 eV (77%) too low, the 5 splittings on the surface 0.29 eV (31%) too low and the 3 recombinations 0.28 eV (22%) too high. In rev-vdW-DF2, 29 differences between them of over 0.2 eV (0.87 on average) were 58% off, and 86% had the right sign. So rev-vdW-DF2 missed our pass mark (0.2 eV and 25%, with differences under 50% off and 85% right in sign). RPBE met it. Trends between faces are barely tested. No measured case had a halogen, a precursor or a large ligand, or was on Mo or a silicide.", "Against 9 binding energies of H, O and small molecules on Ru, Rh and Ir, derived from measurements, the mean absolute error was 0.33 eV (29% of the mean size) in rev-vdW-DF2, 0.49 (43%) in r²SCAN+rVV10, 0.33 (29%) in optB88-vdW and 0.29 (25%) in RPBE. In rev-vdW-DF2, all of them were too strong. RPBE's error is mostly that of NH₃ and two alkanes, which it binds too weakly or not at all. In rev-vdW-DF2, 7 differences between them of over 0.2 eV (0.61 on average) were 25% off, and 100% had the right sign. So rev-vdW-DF2 missed our pass mark (0.2 eV and 25%, with differences under 50% off and 85% right in sign). Trends between faces are barely tested. No measured case had a halogen, a precursor or a large ligand, or was on Mo or a compound."], "this_network": {"fragments": 19, "steps": {"with a saddle": 14, "with no saddle on their lowest proposed path": 1, "with an estimated top": 3, "dropped, since a fragment of theirs falls apart by itself": 2}, "layers": 3}, "how_steps_are_given": "Each functional's list is the reaction energy and the barrier (electronic, in eV), and log10 of the rate constant per second at 200, 300 and 400 °C. All are for the bare face, and count from reactants that lie apart, so crowding changes them. A rate is the constant times each reactant's coverage, and a landing's is for one site at its dose's pressure. The bonds and the prefactor are rev-vdW-DF2's, and the prefactor goes with the electronic barrier at 300 °C. The lists of fastest steps rank only scissions, chosen transfers and desorption, and not additions or most other reverse steps, which may be faster.", "cycle": {"simulation": "rev-vdW-DF2's at 325 °C", "outcome": "self-limited growth", "its last cycle's balance for each W atom, to two figures, without traces but with side reactions, which an endless supply of gas can make huge": "WF6(g) + 17 HI(g) → W(s) + 5.7 H2(g) + 8.7 I2(g) + 6 HF(g)", "doubt": "For its gases to leave at 325 °C, the model's crowding has to weaken their binding: I2's by at least 3.0 eV. On a real face they may stay, or react in another way.", "route": "One closed route along that cycle's net flows, for one unit of W. Others run beside it, so its net reaction needn't be the balance. On balance this route takes up no HI.", "net": {"reaction": "WF6(g) + 3 H2(g) → W(s) + 6 HF(g)", "electronic energy, and free energy at 200, 300 and 400 °C with each gas at 1 bar, in eV": {"rev-vdW-DF2": [2.76, 1.55, 1.22, 0.9], "r²SCAN+rVV10": [2.93, 1.72, 1.39, 1.07], "optB88-vdW": [3.24, 2.03, 1.7, 1.38], "RPBE": [2.48, 1.27, 0.95, 0.62]}, "agreement": "The functionals agree on the sign at 300 °C, where they differ by up to 0.75 eV, or 57% of its mean size.", "by_other_methods": {"about": "Enthalpy at 298 K, partly from measurement. The gases and the solid's free atoms are in each method, in Gaussians, with rev-vdW-DF2's vibrations. The atoms condense by their elements' measured enthalpies of sublimation (CRC Handbook, 2000), and a compound forms from its elements in rev-vdW-DF2. It has no spin–orbit coupling, whose lowering of a heavy atom would put deposition further downhill. No rate or simulation uses it. Against the tabulated enthalpies of 12 reductions of gaseous halides and oxides by H₂, the mean absolute error was 0.46 eV (20% of the mean size) in ωB97M-V, 0.55 (23%) in ωB97M(2) and 0.35 (15%) in CCSD(T). So ωB97M-V missed our pass mark (0.5 eV and 15%). On the 26 reactions by which the slabs' methods were checked, the mean absolute error was 0.72 eV (21% of the mean size) in ωB97M-V, 0.85 (25%) in ωB97M(2) and 0.32 (9.4%) in CCSD(T). On the 3 that burn ligands, the mean absolute error was 1.68 eV (2.7% of the mean size) in ωB97M-V, 1.68 (2.7%) in ωB97M(2) and 0.32 (2.1%) in CCSD(T) (on the 1 that gave a value). No scored case had Rh or Ir.", "enthalpy_at_25_°C_eV": {"CCSD(T)": 1.75, "ωB97M-V": 1.78, "ωB97M(2)": 2.2}}}, "doses": [{"dose": "WF6", "sum": "WF6(g) → W(s) + 6 F*", "steps": [{"step": "WF6(g) → WF6*", "rev-vdW-DF2": [-1.14, 0.0, 3.7, 3.6, 3.6], "r²SCAN+rVV10": [-1.62, 0.0, 3.7, 3.6, 3.6], "optB88-vdW": [-1.32, 0.0, 3.7, 3.6, 3.6], "RPBE": [-0.17, 0.0, 2.7, 2.5, 2.5]}, {"step": "WF6* → WF5* + F*", "rev-vdW-DF2": [-1.99, 0.0, 13.0, 13.1, 13.1], "r²SCAN+rVV10": [-2.14, 0.0, 13.0, 13.1, 13.1], "optB88-vdW": [-1.86, 0.0, 13.0, 13.1, 13.1], "RPBE": [-1.49, 0.0, 12.4, 12.1, 12.0], "bonds_at_the_saddle": "W–F 2.18 Å", "log10_prefactor": 13.1}, {"step": "WF5* → WF4* + F*", "rev-vdW-DF2": [-0.54, 0.29, 9.2, 9.8, 10.1], "r²SCAN+rVV10": [-0.55, 0.28, 9.3, 9.9, 10.2], "optB88-vdW": [-0.55, 0.28, 9.3, 9.9, 10.2], "RPBE": [-0.55, 0.35, 8.5, 9.2, 9.6], "bonds_at_the_saddle": "W–F 2.09 Å", "log10_prefactor": 12.3}, {"step": "WF4* → WF3* + F*", "rev-vdW-DF2": [-0.26, 0.67, 5.8, 7.1, 7.9], "r²SCAN+rVV10": [-0.26, 0.74, 5.1, 6.5, 7.4], "optB88-vdW": [-0.24, 0.67, 5.8, 7.1, 7.9], "RPBE": [-0.27, 0.73, 5.3, 6.6, 7.5], "bonds_at_the_saddle": "W–F 2.48 Å", "log10_prefactor": 13.0}, {"step": "WF3* → WF2* + F*", "rev-vdW-DF2": [-0.03, 0.67, 6.2, 7.4, 8.3], "r²SCAN+rVV10": [-0.02, 0.72, 5.6, 6.9, 7.9], "optB88-vdW": [-0.03, 0.66, 6.3, 7.5, 8.4], "RPBE": [0.12, 0.59, 7.0, 8.1, 8.8], "bonds_at_the_saddle": "W–F 2.92 Å", "log10_prefactor": 13.3}, {"step": "WF2* → WF* + F*", "rev-vdW-DF2": [0.23, 0.71, 5.9, 7.2, 8.1], "r²SCAN+rVV10": [0.23, 0.79, 5.0, 6.5, 7.5], "optB88-vdW": [0.23, 0.71, 5.9, 7.2, 8.2], "RPBE": [0.08, 0.51, 8.1, 9.0, 9.7], "bonds_at_the_saddle": "W–F 2.59 Å", "log10_prefactor": 13.5}, {"step": "WF* → W* + F*", "rev-vdW-DF2": [0.62, 0.96, 2.4, 4.1, 5.4], "r²SCAN+rVV10": [0.65, 1.06, 1.3, 3.2, 4.6], "optB88-vdW": [0.61, 0.93, 2.6, 4.4, 5.6], "RPBE": [0.86, 1.13, 0.5, 2.6, 4.1], "bonds_at_the_saddle": "W–F 3.23 Å", "log10_prefactor": 12.5}, {"step": "W* → W(s)", "reaction_energy_eV": {"rev-vdW-DF2": -1.3, "r²SCAN+rVV10": -1.36, "optB88-vdW": -1.22, "RPBE": -1.2}}]}, {"dose": "H2", "sum": "3 H2(g) + 6 F* → 6 HF(g)", "steps": [{"step": "H2(g) → H2*", "times": "3", "rev-vdW-DF2": [-0.43, 0.0, 5.8, 5.7, 5.7], "r²SCAN+rVV10": [-0.58, 0.0, 5.8, 5.7, 5.7], "optB88-vdW": [-0.37, 0.0, 5.8, 5.7, 5.7], "RPBE": [-0.25, 0.0, 5.8, 5.7, 5.7]}, {"step": "H2* → 2 H*", "times": "3", "rev-vdW-DF2": [-1.03, 0.04, 13.0, 13.1, 13.0], "r²SCAN+rVV10": [-1.21, 0.02, 13.0, 13.1, 13.1], "optB88-vdW": [-1.0, 0.06, 12.9, 12.9, 12.9], "RPBE": [-1.01, 0.05, 13.0, 13.0, 13.0], "bonds_at_the_saddle": "H–H 1.05 Å", "log10_prefactor": 13.4}, {"step": "F* + H* → HF*", "times": "6", "rev-vdW-DF2": [1.61, 1.69, -4.2, -1.1, 1.1], "r²SCAN+rVV10": [1.81, 1.89, -6.3, -2.8, -0.4], "optB88-vdW": [1.64, 1.74, -4.6, -1.5, 0.8], "RPBE": [1.44, 1.58, -3.0, -0.1, 2.0], "bonds_at_the_saddle": "F–H 1.15 Å", "log10_prefactor": 13.8}, {"step": "HF* → HF(g)", "times": "6", "rev-vdW-DF2": [0.31, 0.31, 11.0, 11.5, 11.8], "r²SCAN+rVV10": [0.41, 0.41, 9.9, 10.6, 11.1], "optB88-vdW": [0.31, 0.31, 11.0, 11.5, 11.8], "RPBE": [0.04, 0.04, 13.0, 13.1, 13.1], "log10_prefactor": 14.2}]}]}, "competing_reactions": {"fastest_steps_of_each_reactant_and_ligand": {"WF6*": [{"step": "WF6* → WF5* + F*", "values": "as above"}, {"step": "WF6* + H* → WF5* + HF*", "note": "Its top isn't a converged saddle, but is held where a learned potential's was. In DFT further bonds parted beyond its top.", "rev-vdW-DF2": [-0.37, 4.4, 5.8, 6.9], "r²SCAN+rVV10": [-0.33, 0.83, 3.8, 5.4, 6.5], "optB88-vdW": [-0.22, 4.4, 5.9, 6.9], "RPBE": [-0.05, 0.65, 5.7, 6.9, 7.8], "log10_prefactor": 12.6}, {"step": "WF6* → WF6(g)", "rev-vdW-DF2": [1.14, 1.14, 3.7, 5.6, 7.0], "r²SCAN+rVV10": [1.62, 1.62, -1.5, 1.4, 3.4], "optB88-vdW": [1.32, 1.32, 1.8, 4.1, 5.7], "RPBE": [0.17, 0.17, 13.0, 13.1, 13.1], "log10_prefactor": 15.7}], "HI*": [{"step": "HI* → H* + I*", "rev-vdW-DF2": [-2.4, 0.02, 12.6, 12.6, 12.6], "r²SCAN+rVV10": [-2.66, 0.01, 12.7, 12.7, 12.7], "optB88-vdW": [-2.37, 0.03, 12.5, 12.5, 12.6], "RPBE": [-2.34, 0.05, 12.3, 12.4, 12.4], "bonds_at_the_saddle": "I–H 1.75 Å", "log10_prefactor": 12.8}, {"step": "HI* + F* → HF* + I*", "rev-vdW-DF2": [-0.78, 0.09, 11.8, 11.9, 12.0], "r²SCAN+rVV10": [-0.85, 0.08, 11.8, 12.0, 12.1], "optB88-vdW": [-0.73, 0.09, 11.7, 11.9, 12.0], "RPBE": [-0.9, 0.14, 11.2, 11.5, 11.7], "bonds_at_the_saddle": "I–H 1.73 Å, H–F 1.53 Å", "log10_prefactor": 12.7}, {"step": "HI* → HI(g)", "rev-vdW-DF2": [0.84, 0.84, 6.5, 8.0, 9.0], "r²SCAN+rVV10": [0.99, 0.99, 5.0, 6.7, 7.9], "optB88-vdW": [0.79, 0.79, 7.1, 8.4, 9.4], "RPBE": [0.26, 0.26, 12.8, 13.1, 13.1], "log10_prefactor": 15.4}], "H2*": [{"step": "H2* → 2 H*", "values": "as above"}, {"step": "H2* → H2(g)", "rev-vdW-DF2": [0.43, 0.43, 10.3, 11.0, 11.5], "r²SCAN+rVV10": [0.58, 0.58, 8.8, 9.7, 10.4], "optB88-vdW": [0.37, 0.37, 11.0, 11.5, 11.9], "RPBE": [0.25, 0.25, 12.2, 12.6, 12.8], "log10_prefactor": 14.8}, {"step": "H2* + F* → HF* + H*", "rev-vdW-DF2": [0.59, 0.84, 3.8, 5.3, 6.3], "r²SCAN+rVV10": [0.6, 0.93, 2.7, 4.4, 5.6], "optB88-vdW": [0.65, 0.86, 3.5, 5.1, 6.2], "RPBE": [0.43, 4.5, 5.9, 6.8], "bonds_at_the_saddle": "H–H 1.17 Å, H–F 1.08 Å", "log10_prefactor": 12.7}]}, "the_precursor_alone": {"about": "One dose and purge of the precursor on the clean face at 400 °C, in rev-vdW-DF2's simulation.", "gases_given_off_less_taken_up_per_nm2": {"WF6(g)": -2.4, "WF5(g)": 0.21}, "left_on_each_nm2": {"F*": 13}, "doubt": "For its gases to leave at 400 °C, the model's crowding has to weaken their binding: WF5's by at least 1.1 eV. On a real face they may stay, or react in another way.", "one_of_its_routes": "WF6(g) → W(s) + 6 F*", "steps": [{"step": "WF6(g) → WF6*", "values": "as above"}, {"step": "WF6* → WF5* + F*", "values": "as above"}, {"step": "WF5* → WF4* + F*", "values": "as above"}, {"step": "WF4* → WF3* + F*", "values": "as above"}, {"step": "WF3* → WF2* + F*", "values": "as above"}, {"step": "WF2* → WF* + F*", "values": "as above"}, {"step": "WF* → W* + F*", "values": "as above"}, {"step": "W* → W(s)", "values": "as above"}]}, "by_thermodynamics": {"about": "Each reactant's most favourable overall reaction by itself or with the film, whatever its rate, among the calculated solids and this network's gases, by rev-vdW-DF2's free energy at 300 °C.", "WF6": "none", "HI": {"reaction": "1/2 W(s) + HI(g) → 1/2 WI2(s) + 1/2 H2(g)", "electronic energy, and free energy at 200, 300 and 400 °C with each gas at 1 bar, in eV": {"rev-vdW-DF2": [-0.63, -0.16, -0.07, 0.02], "r²SCAN+rVV10": [-0.69, -0.21, -0.12, -0.03], "optB88-vdW": [-0.75, -0.27, -0.18, -0.09], "RPBE": [-0.26, 0.22, 0.31, 0.4]}, "agreement": "The functionals disagree on the sign at 300 °C, where they differ by up to 0.49 eV, or 288% of its mean size."}, "H2": "none"}, "decomposition_in_the_gas": {"method": "Single points in Gaussian bases in our DFT code, on PBE0-D3(BJ) structures, for the single steps that a search with the learned potential OrbMol-v2 found likeliest. Saddles have transition-state theory's rates, and bonds that break without one a ceiling, from rejoining at every collision. The rates are for 10 Pa of the vapour in 100 Pa of N2, and are forward ones alone, so less is lost where the products rejoin. Surfaces, chains and routes of several steps aren't counted, and can be far faster. Against 5 measured rates of silanes' and aluminium alkyls' eliminations at high pressure, the rates were off by a mean factor of 18.1 in ωB97M-V, 19.8 in PBE0-D3(BJ) and 86.0 in r²SCAN-D4. As free-energy barriers, in ωB97M-V, 8 differences between them of over 0.2 eV (0.68 on average) were 29% off, and 100% had the right sign. So ωB97M-V missed our pass mark (tenfold, with differences under 50% off and 85% right in sign). No transition metal's rate was checked, nor the slowing at low pressure. These rates aren't in the simulation.", "WF6": {"fastest_at_400_°C": "WF6 → WF5 + F", "log10 of a ceiling on the calculated channels' forward rate per second at 200, 300 and 400 °C": {"ωB97M-V": [-33.5, -24.4, -18.0], "PBE0-D3(BJ)": [-33.9, -24.7, -18.2], "r²SCAN-D4": [-38.8, -28.7, -21.6], "ωB97M(2)": [-34.9, -25.5, -18.9], "CCSD(T)": [-35.2, -25.7, -19.1]}}, "HI": {"fastest_at_400_°C": "HI → H + I", "log10 of a ceiling on the calculated channels' forward rate per second at 200, 300 and 400 °C": {"ωB97M-V": [-24.1, -18.8, -15.0], "PBE0-D3(BJ)": [-24.3, -18.9, -15.1], "r²SCAN-D4": [-24.6, -19.2, -15.3], "ωB97M(2)": [-24.9, -19.4, -15.6], "CCSD(T)": [-25.1, -19.6, -15.7]}}, "H2": {"fastest_at_400_°C": "H2 → 2 H", "log10 of a ceiling on the calculated channels' forward rate per second at 200, 300 and 400 °C": {"ωB97M-V": [-39.8, -31.6, -25.8], "PBE0-D3(BJ)": [-38.0, -30.1, -24.5], "r²SCAN-D4": [-39.4, -31.3, -25.6], "ωB97M(2)": [-39.8, -31.6, -25.8], "CCSD(T)": [-40.2, -31.9, -26.1]}}}}, "simulated_growth": {"about": "Simulated every 25 °C. Growth is the metal's atoms a nm² in the last cycle, and counts from 0.15. It's unlimited, as in chemical vapour deposition, if it's over 30 or if a dose of the precursor by itself still deposits over a quarter as much after 200 to 1,900 s of it, on the shared steps, which lack any traps or routes that this cycle's add. That deposit may then still be changing, by tenfold or more. What one reactant deposits otherwise is named at about that share, and etching is a net loss of the metal. Such rates assume an endless supply of gas. Self-limited growth needn't be saturated, since the cycle may clear the residues that stop a reactant by itself. A window is where growth is self-limited, the metal's share of the deposit is within 9 at.% of the film's, the precursor doesn't go on depositing with its residues, and no foreign solid is named. One is named only if it's favoured at the end of every dose (in unlimited growth, of the precursor's), among the elements and the incomplete set of compounds, nearly all binary, that were calculated. The face also has to hold over one atom a nm² of each of its foreign elements, even if only in whole ligands, so a solid may be favoured within a window too. Of several, the one that gains most for each of its atoms is named, though another may be more stable. All four functionals put every checked deposition from a halide, a carbonyl or RuO4 too far uphill, by about half of its enthalpy's mean size, so a lack of growth, or etching, may be false even where they agree.", "doubt": "Whether rev-vdW-DF2 has a window rests on which adsorbates are assumed to crowd each other.", "rev-vdW-DF2": {"outcomes": {"50 to 200 °C": "no growth of W", "225 to 550 °C": "self-limited growth", "575 to 650 °C": "etching"}, "°C": [100, 150, 200, 250, 300, 350, 400], "W in a cycle": [0, 0, 0.06, 0.97, 2.1, 2.2, 2.2], "W from the precursor alone": [0, 0, 0, 0.028, 0.01, 0, 0], "at_200_°C_where_the_cycles_give_no_growth": {"left_on_each_nm2": {"I*": 7.0, "F*": 3.5, "WF3*": 2.7, "H*": 1.5}, "most_limiting_step": "F* + H* → HF*, in the dose and purge of H2. Its barrier on the bare face is 1.69 eV. Made ten times faster both ways, it raises the growth a few cycles later from 0.06 to 0.58, the most of 8 tried that pile up no residue. Over the last 20 of 200 more cycles the mean growth is 0.58 with that haste, and 0.06 without."}}, "r²SCAN+rVV10": {"outcomes": {"50 to 250 °C": "no growth of W", "275 to 650 °C": "self-limited growth"}, "°C": [100, 150, 200, 250, 300, 350, 400], "W in a cycle": [0, 0, 0, 0.091, 0.84, 2.0, 2.1], "W from the precursor alone": [0, 0, 0, 0, 0.016, 0, 0], "at_250_°C_where_the_cycles_give_no_growth": {"left_on_each_nm2": {"I*": 7.0, "F*": 5.4, "H*": 5.0, "WF3*": 2.1}, "most_limiting_step": "F* + H* → HF*, in the dose and purge of H2. Its barrier on the bare face is 1.89 eV. Made ten times faster both ways, it raises the growth a few cycles later from 0.091 to 0.6, the most of 8 tried that pile up no residue. Over the last 20 of 200 more cycles the mean growth is 0.6 with that haste, and 0.091 without."}}, "optB88-vdW": {"outcomes": {"50 to 200 °C": "no growth of W", "225 to 525 °C": "self-limited growth", "550 to 650 °C": "etching"}, "°C": [100, 150, 200, 250, 300, 350, 400], "W in a cycle": [0, 0, 0.035, 0.49, 1.4, 2.1, 2.1], "W from the precursor alone": [0, 0, 0, 0.028, 0, 0, 0], "at_200_°C_where_the_cycles_give_no_growth": {"left_on_each_nm2": {"I*": 7.0, "F*": 4.3, "WF3*": 2.1, "WF4*": 0.55}, "most_limiting_step": "HI* + F* → HF* + I*, in the dose and purge of HI. Its barrier on the bare face is 0.09 eV. Made ten times faster both ways, it raises the growth a few cycles later from 0.035 to 0.25, the most of 10 tried that pile up no residue. Over the last 20 of 200 more cycles the mean growth is 0.23 with that haste, and 0.035 without."}}, "RPBE": {"outcomes": {"50 to 175 °C": "no growth of W", "200 to 400 °C": "self-limited growth", "425 to 650 °C": "etching"}, "°C": [100, 150, 200, 250, 300, 350, 400], "W in a cycle": [0, 0, 0.32, 1.4, 1.6, 1.3, 0.25], "W from the precursor alone": [0, 0, 0.0093, 0.0079, -0.041, -0.28, -1.3], "at_175_°C_where_the_cycles_give_no_growth": {"left_on_each_nm2": {"I*": 5.8, "F*": 3.7, "WF3*": 2.4, "H*": 0.12}, "most_limiting_step": "F* + H* → HF*, in the dose and purge of H2. Its barrier on the bare face is 1.58 eV. Made ten times faster both ways, it raises the growth a few cycles later from 0.059 to 0.45, the most of 9 tried that pile up no residue. Over the last 20 of 200 more cycles the mean growth is 0.41 with that haste, and 0.059 without."}}, "rev-vdW-DF2, if every adsorbate crowds every other": {"50 to 450 °C": "no growth of W", "475 to 500 °C": "self-limited growth", "525 to 550 °C": "no growth of W", "575 to 650 °C": "etching"}, "rev-vdW-DF2, if a metal atom can join or leave the film with one halogen, as at a kink": {"50 to 175 °C": "no growth of W", "200 to 550 °C": "self-limited growth", "575 to 650 °C": "etching"}}, "one_simulated_cycle": {"about": "Cycle 3 of rev-vdW-DF2's simulation at 325 °C, on each nm². Only the largest amounts are given.", "doses": [{"dose": "WF6", "gases_given_off_less_taken_up": {"WF6(g)": -2.2, "WF5(g)": 0.021}, "left_after_its_purge": {"F*": 13, "I*": 7.0}}, {"dose": "HI", "gases_given_off_less_taken_up": {"HI(g)": -38, "I2(g)": 19, "H2(g)": 17, "HF(g)": 4.5, "I(g)": 0.04}, "left_after_its_purge": {"F*": 8.5, "I*": 7.0}}, {"dose": "H2", "gases_given_off_less_taken_up": {"HF(g)": 8.5, "H2(g)": -4.2, "HI(g)": 0.0063}, "left_after_its_purge": {"I*": 7.0}}]}, "simulated_window_up_to_400_°C": {"rev-vdW-DF2": "225 to 400 °C", "r²SCAN+rVV10": "275 to 400 °C", "optB88-vdW": "225 to 400 °C", "RPBE": "200 to 400 °C", "agreement": "All have one, and share 275 to 400 °C.", "rev-vdW-DF2, if every adsorbate crowds every other": "none", "rev-vdW-DF2, if a metal atom can join or leave the film with one halogen, as at a kink": "200 to 400 °C"}}